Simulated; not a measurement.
{"formula": "Cs2AgAuH6", "space_group": "I4/mmm", "property": "band gap", "method": {"name": "HSE06, without phonons or spin–orbit coupling, but for the values that name the coupling", "program": "dft", "known_error": "In our tests on 80 compounds of Cu or Ag, HSE06 missed the measured gap by 0.35 eV on average, and was usually too narrow."}, "notes": ["HSE06's band edges were sought on its k-mesh, at points where the ground state's bands lie at or near their edges, and where its own levels pointed to a narrower gap. So a place that symmetry doesn't fix is usually taken from those bands, and is only rough.", "The change that spin–orbit coupling makes to the gap is from HSE06 made self-consistent with it.", "Coordinates of k are in the reciprocal axes of the conventional cell."], "values": {"band_gap_eV": 3.26, "gap_type": "indirect", "valence_top_at": "near k = (0.4, 0, 0)", "conduction_bottom_at": "near k = (0.29, 0.29, 0.48)", "least_direct_gap_eV": 3.47, "least_direct_gap_at": "near k = (0.45, 0, 0.05)", "band_gap_with_spin_orbit_eV": 3.27, "least_direct_gap_with_spin_orbit_eV": 3.49}, "structure": {"cell": {"a": 6.289, "c": 9.523}, "sites": [["Cs", "4d", 0, 0.5, 0.25], ["Ag", "2a", 0, 0, 0], ["Au", "2b", 0, 0, 0.5], ["H", "4e", 0, 0, 0.1778], ["H", "8h", 0.3155, 0.3155, 0]], "relaxed_in": "r²SCAN", "starting_structure": "a calculated one, made by putting other elements into a structure from the Materials Project or the Crystallography Open Database and relaxing it with the learned potential PET-OMat"}, "ground_state": {"method": "r²SCAN", "program": "dft", "energy_above_hull_meV_per_atom": 6, "band_gap_eV": 2.68, "band_gap_with_spin_orbit_eV": 2.68, "magnetic_order": "none"}, "run_times": {"this_property": ["HSE06 single point with band energies, 2 runs (10 atoms): 8 s (3×3×3 k-mesh, bands at 3 k-points) and 12 s (75 k-points, bands at 5 k-points) on 16 vCPUs (AMD EPYC).", "HSE06+SOC single point with band energies (10 atoms, 3×3×3 k-mesh, bands at 3 k-points): 33 s on 16 vCPUs (AMD EPYC).", "Together these used 14 vCPU-minutes."]}}